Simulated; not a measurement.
{"subject": "Diffusion of one N adatom on Ni(111)", "series": ["Adatoms on Ni(111), in which the adatom changes", "N adatoms on metals' close-packed faces, in which the substrate's metal changes"], "substrate": "The cell has Ni₆₄ and one adatom, in 10.05 × 10.05 Å at 60°, and is 22.0 Å high. It was cut from the fcc crystal (a = 3.554 Å in RPBE), with close-packed rows along x, and its lowest 32 atoms are held. In RPBE the slab's moments of over 0.3 μB are all parallel. The clean slab was relaxed in each semilocal method, also from one random shake, which found nothing lower by over 0.02 eV. No other reconstruction was tried, whatever the real face does.", "method": {"RPBE": "Plane-wave PAW in the DFT code, with a cutoff of 510 eV (the middle of a smooth one), 3 × 3 k-points centred on Γ, Gaussian smearing of 0.15 eV extrapolated to zero, and a dipole correction. Spin is collinear, with a free moment. Each site and saddle is converged to 0.03 eV/Å on DFT's own forces, and each saddle's DFT curvature along its path is negative or nearly zero, unless a doubt says otherwise. Forces had an SCF tolerance of 1e-6 eV an atom, which is looser than the default. Each energy had the default, and the program's search for lower electronic states. In a magnetic slab that search keeps the order of the slab's moments.", "r²SCAN+rVV10": "Converged in the same way at its own lattice constant (-2.5%), with a cutoff of 510 eV. Its points began at RPBE's, and it had no search of its own for other sites or paths.", "search": "The learned potential PET-OMat-S v1.0.0, corrected to this case's 11 RPBE points, proposed the structures. From 6 unlike places it found 2 sites and traced 2 paths between sites. Exchange with the surface's atoms isn't covered. Every energy here is DFT's, but which sites a saddle joins, and the stability of each point in other directions, rest on that corrected potential.", "left_out": "The energies have no zero-point or thermal part, and no spin–orbit coupling. The cell is neutral, and the surface has no defects but those named."}, "known_errors": ["Against 87 measured barriers on flat faces, mostly of metals, r²SCAN+rVV10's median error is 26% (0.08 eV), more often too high than too low, which misses our mark of 20%. Between cases that share an adatom or a substrate and differ by over 0.1 eV, it has the right order in 169 of 186 pairs, with a mean error of 47% of the mean difference. The measurements have errors too, and those of different laboratories sometimes differ severalfold. On the 67 that all three have, the median errors are 25% in r²SCAN+rVV10, 26% in PBEsol and 19% in RPBE.", "Against 26 measured adsorption energies of metal atoms, nearly all on metals, r²SCAN+rVV10's median error is 26% (0.53 eV; always guessing the measured median gives 15%), and it binds too strongly in 21. That misses our mark of 10%.", "A harder search from other starts, begun on another potential, was made for 24 random cases of this sort. It changed none of 31 barriers by over 0.03 eV, and 2 more had a value in only one of the searches. Rearranged structures are only met by chance, and it met one over 0.1 eV below the usual search's lowest in 1 of those cases. In one its lowest site was 1.6 eV (20%) higher.", "In 15 random cases on flat metals, two more layers with a finer k-mesh and more vacuum changed barriers by a mean of 0.01 eV (2% of their mean size) and at most 0.03 eV, and adsorption energies by a mean of 0.04 eV (1% or less of their mean size) and at most 0.14 eV. In 1 case the larger cell gave no barrier. In one more the two cells' lowest sites were unlike structures, 2.8 eV apart.", "In 11 random cases on flat metals, a wider cell changed barriers by a mean of 0.01 eV (3% of their mean size) and at most 0.07 eV, and adsorption energies by a mean of 0.04 eV (1% of their mean size) and at most 0.11 eV. In one more the two cells' lowest sites were unlike structures, 1.1 eV apart."], "meanings": "An adsorption energy is from the clean slab and the free atom, and is negative where the atom binds. A barrier for hopping is the highest saddle on the lowest route that was found from the adatom's lowest site to a copy of it, less that site's energy. A structure counts as rearranged, and not as a site, if an atom of the slab has left its place, or if the adatom lies over 2 Å below where it would touch the slab from above (by covalent radii).", "energies_eV": {"barrier for hopping, in the easiest direction": {"RPBE": 0.538, "r²SCAN+rVV10": 0.555}, "adsorption energy": {"RPBE": -4.978, "r²SCAN+rVV10": -5.101}}, "rates_per_second": {"about": "At 25, 100, 250 and 400 °C, for crossing one copy of that saddle from the site that its barrier counts from, by transition-state theory with no tunnelling or recrossing. Every method takes RPBE's prefactors, which treat the adatom alone, on a held slab, as a quantum harmonic oscillator. The prefactors haven't been checked against measurements, and an error of 0.1 eV in a barrier changes a rate 49-fold at 25 °C and 5.6-fold at 400 °C.", "hopping, in the easiest direction": {"prefactor": "1.4e13, 1.3e13, 1.3e13, 1.3e13 (from vibrations of 15.2, 15.2 and 15.9 THz at the site, and 14.3 and 20.6 THz across the saddle)", "RPBE": "1.1e4, 7.2e5, 8.4e7, 1.2e9", "r²SCAN+rVV10": "5.7e3, 4.2e5, 5.8e7, 8.9e8"}}, "routes_in_RPBE": {"barrier for hopping, in the easiest direction": "Routes of this height span the whole plane. On the corrected potential one of them has 2 moves, of 1.5 and 1.5 Å, and advances by (2.5, 0.0) Å."}, "sites_and_saddles_in_RPBE": {"lowest site": {"place": "an fcc hollow (above no atom of the second layer)", "nearest_neighbours_A": "3 Ni at 1.76", "height_over_the_clean_slab's_outermost_atom_A": 1.08, "most_displaced_atom_of_the_slab": "Ni, by 0.13 Å", "adatom's_Bader_charge_e": -0.82, "adatom's_Hirshfeld_moment_muB_along_the_top_layer's": -0.02, "change_in_the_work_function_eV": 0.16, "atoms_around_the_adatom_A": "N 0.00 0.00 0.00; Ni -1.28 -0.74 -0.95; Ni 0.00 1.48 -0.95; Ni 1.28 -0.74 -0.95; Ni 2.56 1.48 -1.09; Ni 0.00 -2.96 -1.09; Ni -2.56 1.48 -1.09; Ni 1.25 0.72 -3.10; Ni -1.25 0.72 -3.10; Ni 0.00 -1.45 -3.10; Ni 1.26 3.63 -1.08; Ni 2.52 -2.91 -1.08; Ni -1.26 3.63 -1.08; Ni -2.52 -2.91 -1.08; Ni -3.78 -0.73 -1.08; Ni 3.78 -0.73 -1.08"}, "saddle of the hop": {"energy_over_the_lowest_site_eV": 0.538, "place": "a bridge", "nearest_neighbours_A": "2 Ni at 1.73", "height_over_the_clean_slab's_outermost_atom_A": 0.93, "most_displaced_atom_of_the_slab": "Ni, by 0.23 Å", "adatom's_Bader_charge_e": -0.87, "adatom's_Hirshfeld_moment_muB_along_the_top_layer's": -0.01, "change_in_the_work_function_eV": 0.1, "adatom's_rough_share_of_the_motion_along_the_path": 0.8, "atoms_around_the_adatom_A": "N 0.00 0.00 0.00; Ni -0.74 1.27 -0.91; Ni 0.73 -1.28 -0.91; Ni -1.73 -1.00 -0.79; Ni 1.74 1.00 -0.79; Ni 0.62 0.36 -2.98; Ni 0.63 3.33 -0.95; Ni -0.62 -1.82 -2.95; Ni 3.20 -1.12 -0.95; Ni -1.88 0.37 -2.95; Ni -3.21 1.12 -0.94; Ni -0.63 -3.34 -0.94; Ni 1.92 -3.32 -0.94; Ni -1.91 3.33 -0.94; Ni -0.62 2.56 -2.97; Ni 1.91 -1.82 -2.97"}, "other site 1": {"energy_over_the_lowest_site_eV": 0.036, "place": "an hcp hollow (above an atom of the second layer)", "nearest_neighbours_A": "3 Ni at 1.76", "height_over_the_clean_slab's_outermost_atom_A": 1.04, "most_displaced_atom_of_the_slab": "Ni, by 0.11 Å", "adatom's_Bader_charge_e": -0.83, "adatom's_Hirshfeld_moment_muB_along_the_top_layer's": -0.02, "change_in_the_work_function_eV": 0.13, "atoms_around_the_adatom_A": "N 0.00 0.00 0.00; Ni 1.29 0.75 -0.93; Ni 0.00 -1.49 -0.93; Ni -1.29 0.75 -0.93; Ni 0.00 0.00 -3.09; Ni 0.00 2.96 -1.05; Ni 2.56 -1.48 -1.05; Ni -2.56 -1.48 -1.05; Ni 1.25 -2.17 -3.05; Ni 1.25 2.17 -3.05; Ni -1.25 2.17 -3.05; Ni -1.25 -2.17 -3.05; Ni 2.50 0.00 -3.05; Ni -2.50 0.00 -3.05; Ni 1.26 -3.64 -1.04; Ni 3.78 0.73 -1.04; Ni 2.52 2.91 -1.04; Ni -2.52 2.91 -1.04; Ni -1.26 -3.64 -1.04; Ni -3.78 0.73 -1.04"}}, "clean_surface": {"work_function_eV": {"RPBE": 4.86, "r²SCAN+rVV10": 4.98}, "top_layer's_d_band_centre_from_the_Fermi_level_eV": {"RPBE": {"Ni": -1.41}}, "largest_Hirshfeld_moment_of_an_atom_muB": {"RPBE": 0.71, "r²SCAN+rVV10": 0.84}}, "free_atom": {"moment_muB": {"RPBE": 3.0, "r²SCAN+rVV10": 3.0}}, "run_times": ["r²SCAN+rVV10 relaxation of a bulk metal in the DFT code (1 atoms): 9 s on 8 vCPUs (AMD EPYC).", "r²SCAN+rVV10 relaxation of a clean slab (64 atoms): 390 s on 16 vCPUs (AMD EPYC).", "RPBE relaxation of a bulk metal in the DFT code (1 atoms): 8 s on 8 vCPUs (AMD EPYC).", "RPBE relaxation of a clean slab, 2 runs (64 atoms): 31 to 157 s each on 16 vCPUs (AMD EPYC).", "search for sites and paths on the learned potential PET-OMat-S v1.0.0 (65 atoms): 69 s on 8 vCPUs (AMD EPYC).", "RPBE single points that steer the search in the DFT code, 3 runs (65 atoms): 59 to 205 s each on 16 vCPUs (AMD EPYC, Intel Xeon).", "search for sites and paths on the learned potential PET-OMat-S v1.0.0, corrected to the DFT points so far, 2 runs (65 atoms): 60 to 129 s each on 8 vCPUs (AMD EPYC, Intel Xeon).", "RPBE points that settle a minimum, and its search for lower states, in the DFT code, 2 runs (65 atoms): 229 to 434 s each on 16 vCPUs (AMD EPYC 9755, Intel Xeon).", "RPBE points that settle a saddle, and its search for lower states, in the DFT code (65 atoms): 315 s on 16 vCPUs (AMD EPYC).", "RPBE single point of a clean slab, with the search for lower states, in the DFT code (64 atoms): 162 s on 16 vCPUs (AMD EPYC).", "RPBE states of a free atom in the DFT code (1 atoms): 16 s on 8 vCPUs (AMD EPYC).", "RPBE single points for the adatom's vibrations in the DFT code, 2 runs (65 atoms): 369 to 1,060 s each on 16 vCPUs (Intel Xeon).", "r²SCAN+rVV10 single point of a clean slab, with the search for lower states, in the DFT code (64 atoms): 299 s on 16 vCPUs (AMD EPYC).", "r²SCAN+rVV10 states of a free atom in the DFT code (1 atoms): 41 s on 8 vCPUs (AMD EPYC).", "r²SCAN+rVV10 points that settle a minimum, and its search for lower states, in the DFT code, 2 runs (65 atoms): 486 to 596 s each on 16 vCPUs (AMD EPYC, Intel Xeon).", "r²SCAN+rVV10 points that settle a saddle, and its search for lower states, in the DFT code (65 atoms): 1,123 s on 16 vCPUs (Intel Xeon)."]}